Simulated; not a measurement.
{"material": "Al0.75Sc0.25N with Mg on 8.33% of the cation sites and Zr on 8.33% of the cation sites, stress-free", "series": ["Wurtzites with 4 Mg on cation sites and 4 Zr on cation sites, in a cell of 48 formula units, stress-free: the host changes", "Al0.75Sc0.25N with 4 Mg on cation sites and 4 X on cation sites, in a cell of 48 formula units, stress-free: the element X changes", "Al0.75Sc0.25N with n Mg on cation sites and n Zr on cation sites, in a cell of 48 formula units, stress-free: the number n changes", "Al0.75Sc0.25N with 4 X on cation sites and 4 Zr on cation sites, in a cell of 48 formula units, stress-free: the element X changes"], "method": "Plane-wave PAW DFT in our DFT code, with static nuclei, in a neutral periodic cell of 48 formula units, Al28Sc12Zr4Mg4N48. Structures were searched with the learned potential PET-MAD, which also proposed the steps, and relaxed on r²SCAN+rVV10's forces at the k-point (¼, ¼, ¼). Values in r²SCAN, PBEsol and LDA are each relaxed again in that functional, on its own lattice, and HSE06's are single points on the r²SCAN+rVV10 structures. Energies, gaps and charges are taken on four k-points that include Γ, after a search for lower electronic states, which also tries spin in the main method, and in the others if the gap is narrow. A gap is between the last filled and the first empty level there, a defect's included. The smooth cutoff is centred at 570 eV, or 510 eV in HSE06. The cell's size and c/a are free, and it keeps its hexagonal or cubic shape. The cations are in one fixed quasi-random arrangement. Coordinations are Hoppe's effective ones, with their weighted bond lengths. The layered structure is the wurtzite's own cell, relaxed with each column's mean buckling held at zero, so it needn't be a minimum. Rock salt and zinc blende have a quasi-random arrangement of their own. Two cells' levels are lined up by the mean electrostatic potential at their N atoms. There is no vibrational, surface or interface energy.", "known_errors": ["The checks against measurements give mean differences, for r²SCAN+rVV10 unless another method is named. Our marks were set beforehand. A value's is in brackets, and changes between compositions or stresses have to be within 50% of their size, with 80% going the right way.", "The lattice constant a, against AlScN and GaScN films: 0.8% off on 13 values (mark 1%); the changes are 31% off; 9 of 9 go the right way. This met our marks.", "The ratio c/a, against AlScN, AlBN, GaScN and ZnMgO films: 0.9% off on 20 values (mark 1.5%); the changes are 33% off; 12 of 12 go the right way. This met our marks.", "The HSE06 gap, against AlScN, AlBN, AlYN and ZnMgO films: 12% off on 13 values (mark 10%); the changes are 39% off; 7 of 8 go the right way. This missed our marks.", "The dopant's share past which rock salt is lower than wurtzite, against where it first appears in films: 33% off on 4 values (mark 25%). This missed our marks. It's 49% against 35 to 40% in AlScN, 37% against 58% in ZnMgO, and 19% against 30% in AlCrN.", "Other dopants weren't checked, nor the effects of vacancies or strain.", "VASP's r²SCAN+rVV10 differs by 1% on 7 energies (of 339 meV per formula unit on average).", "In undoped crystals, on 33 energies (of 350 meV per formula unit on average), the differences from the RPA are 3% for r²SCAN+rVV10, 5% for r²SCAN, 9% for PBEsol, 6% for LDA and 4% for HSE06.", "A doped cell's stress-free phases are searched twice, the second time harder. So a lower form may remain.", "Another quasi-random arrangement of the dopants changed 36 energies between phases by 5% on average, and 27 meV per formula unit at most."], "energy_over_the_wurtzite_phase_meV_per_formula_unit": {"layered hexagonal (held flat)": {"r²SCAN+rVV10": 51.2, "r²SCAN": 61.1, "PBEsol": 19.8, "LDA": 11.0, "HSE06": 48.0, "methods_agree_on_the_sign": "yes"}, "rock salt": {"r²SCAN+rVV10": 59.4, "r²SCAN": 104.9, "PBEsol": -10.9, "LDA": -34.6, "HSE06": 68.5, "methods_agree_on_the_sign": "no"}, "zinc blende": {"r²SCAN+rVV10": 120.8, "r²SCAN": 119.2, "PBEsol": 113.5, "LDA": 118.4, "HSE06": 125.1, "methods_agree_on_the_sign": "yes"}}, "lowest_of_these": {"r²SCAN+rVV10": "wurtzite", "r²SCAN": "wurtzite", "PBEsol": "rock salt", "LDA": "rock salt", "HSE06": "wurtzite"}, "changes": {"from": "AlN with Sc on 25% of the cation sites, stress-free", "the layered hexagonal (held flat) phase's energy over the wurtzite phase's, in meV per formula unit": {"r²SCAN+rVV10": -60.4, "r²SCAN": -61.2, "PBEsol": -55.0, "LDA": -55.4, "HSE06": -61.7, "methods_agree_on_the_sign": "yes"}, "the rock salt phase's energy over the wurtzite phase's, in meV per formula unit": {"r²SCAN+rVV10": -98.3, "r²SCAN": -97.5, "PBEsol": -85.4, "LDA": -88.0, "HSE06": -91.8, "methods_agree_on_the_sign": "yes"}, "the zinc blende phase's energy over the wurtzite phase's, in meV per formula unit": {"r²SCAN+rVV10": 21.0, "r²SCAN": 20.3, "PBEsol": 20.1, "LDA": 21.9, "HSE06": 21.4, "methods_agree_on_the_sign": "yes"}, "the wurtzite phase's gap, in eV": {"r²SCAN+rVV10": -1.32, "r²SCAN": -1.34, "PBEsol": -1.16, "LDA": -1.16, "HSE06": -1.39, "methods_agree_on_the_sign": "yes"}, "the wurtzite phase's last filled and first empty levels, in eV": {"HSE06": [0.58, -0.81]}}, "phases": {"wurtzite": {"search": "PET-MAD relaxed 51 starts, of which 51 kept this phase, and r²SCAN+rVV10 refined 2.", "r²SCAN+rVV10": {"a_A": 3.301, "c_A": 4.995, "c_over_a": 1.513, "mean_u": 0.3985, "least_and_most_buckling_of_a_column_A": [0.32, 0.64], "volume_per_cation_site_A3": 23.57, "by_element": {"Al": {"coordination": 3.9, "bond_A": 1.906, "bader_charge_e": 2.49}, "Zr": {"coordination": 4.0, "bond_A": 2.06, "bader_charge_e": 2.29}, "Sc": {"coordination": 4.0, "bond_A": 2.085, "bader_charge_e": 1.89}, "Mg": {"coordination": 3.9, "bond_A": 2.073, "bader_charge_e": 1.7}, "N": {"coordination": 3.7, "bond_A": 1.959, "bader_charge_e": -2.26}}}, "r²SCAN": {"a_A": 3.303, "c_A": 5.017}, "PBEsol": {"a_A": 3.311, "c_A": 4.961}, "LDA": {"a_A": 3.289, "c_A": 4.9}, "gap_eV": {"r²SCAN+rVV10": 2.61, "r²SCAN": 2.63, "PBEsol": 2.27, "LDA": 2.24, "HSE06": 3.42}}, "layered hexagonal (held flat)": {"r²SCAN+rVV10": {"a_A": 3.457, "c_A": 4.334, "c_over_a": 1.254, "mean_u": 0.5, "least_and_most_buckling_of_a_column_A": [0.0, 0.0], "volume_per_cation_site_A3": 22.43, "by_element": {"Al": {"coordination": 4.4, "bond_A": 1.973, "bader_charge_e": 2.51}, "Zr": {"coordination": 4.8, "bond_A": 2.099, "bader_charge_e": 2.31}, "Sc": {"coordination": 4.8, "bond_A": 2.117, "bader_charge_e": 1.89}, "Mg": {"coordination": 4.7, "bond_A": 2.12, "bader_charge_e": 1.7}, "N": {"coordination": 4.5, "bond_A": 2.025, "bader_charge_e": -2.27}}}, "r²SCAN": {"a_A": 3.462, "c_A": 4.341}, "PBEsol": {"a_A": 3.462, "c_A": 4.321}, "LDA": {"a_A": 3.436, "c_A": 4.28}, "gap_eV": {"r²SCAN+rVV10": 1.7, "r²SCAN": 1.73, "PBEsol": 1.33, "LDA": 1.27, "HSE06": 2.45}, "last_filled_and_first_empty_levels'_shifts_from_the_wurtzite_phase_eV": {"HSE06": [0.79, -0.17]}}, "rock salt": {"search": "PET-MAD relaxed 51 starts, of which 51 kept this phase, and r²SCAN+rVV10 refined 2.", "r²SCAN+rVV10": {"a_A": 4.251, "volume_per_cation_site_A3": 19.2, "by_element": {"Al": {"coordination": 5.8, "bond_A": 2.073, "bader_charge_e": 2.52}, "Sc": {"coordination": 5.9, "bond_A": 2.173, "bader_charge_e": 1.89}, "Mg": {"coordination": 5.9, "bond_A": 2.184, "bader_charge_e": 1.71}, "Zr": {"coordination": 5.9, "bond_A": 2.168, "bader_charge_e": 2.35}, "N": {"coordination": 5.7, "bond_A": 2.11, "bader_charge_e": -2.28}}}, "r²SCAN": {"a_A": 4.257}, "PBEsol": {"a_A": 4.249}, "LDA": {"a_A": 4.214}, "gap_eV": {"r²SCAN+rVV10": 1.51, "r²SCAN": 1.53, "PBEsol": 1.06, "LDA": 1.01, "HSE06": 2.24}, "last_filled_and_first_empty_levels'_shifts_from_the_wurtzite_phase_eV": {"HSE06": [0.6, -0.58]}}, "zinc blende": {"search": "PET-MAD relaxed 51 starts, of which 51 kept this phase, and r²SCAN+rVV10 refined 2.", "r²SCAN+rVV10": {"a_A": 4.569, "volume_per_cation_site_A3": 23.85, "by_element": {"Al": {"coordination": 4.0, "bond_A": 1.914, "bader_charge_e": 2.48}, "Sc": {"coordination": 3.9, "bond_A": 2.071, "bader_charge_e": 1.86}, "Mg": {"coordination": 4.0, "bond_A": 2.074, "bader_charge_e": 1.69}, "Zr": {"coordination": 3.9, "bond_A": 2.059, "bader_charge_e": 2.25}, "N": {"coordination": 3.8, "bond_A": 1.964, "bader_charge_e": -2.24}}}, "r²SCAN": {"a_A": 4.576}, "PBEsol": {"a_A": 4.57}, "LDA": {"a_A": 4.533}, "gap_eV": {"r²SCAN+rVV10": 2.57, "r²SCAN": 2.61, "PBEsol": 2.14, "LDA": 2.14, "HSE06": 3.26}, "last_filled_and_first_empty_levels'_shifts_from_the_wurtzite_phase_eV": {"HSE06": [-0.04, -0.2]}}}, "r²SCAN+rVV10_structure_of_the_wurtzite_phase": {"cell_A": [[9.903, 0.0, 0.0], [0.0, 11.435, 0.0], [0.0, 0.0, 9.99]], "fractional_positions": {"Al": "0.0005 0.0011 0.0036; 0.1617 0.2472 0.0146; 0.9916 0.1574 0.2478; 0.1629 0.4161 0.2459; 0.9904 0.9948 0.5008; 0.9948 0.1561 0.7573; 0.9978 0.5003 0.0099; 0.1567 0.9210 0.2580; 0.9974 0.5092 0.4974; 0.1560 0.7543 0.5063; 0.9953 0.6754 0.7514; 0.1595 0.9212 0.7488; 0.3397 0.1684 0.2573; 0.5045 0.4074 0.2606; 0.5146 0.2475 0.5015; 0.3381 0.4980 0.0175; 0.5005 0.7522 0.0038; 0.5079 0.9213 0.2555; 0.5021 0.7542 0.4993; 0.5002 0.9199 0.7526; 0.8394 0.2441 0.0048; 0.6682 0.1615 0.2561; 0.8285 0.2415 0.4995; 0.6737 0.1566 0.7523; 0.8364 0.7537 0.0060; 0.8345 0.9211 0.2540; 0.6692 0.4980 0.4947; 0.8413 0.9197 0.7539", "Zr": "0.1565 0.2477 0.4811; 0.1650 0.4178 0.7576; 0.8379 0.4070 0.7429; 0.6730 0.6772 0.7435", "Sc": "0.1569 0.7535 0.9902; 0.3268 0.9986 0.0082; 0.5028 0.2521 0.9997; 0.3363 0.9900 0.4831; 0.3317 0.1600 0.7415; 0.4997 0.4122 0.7412; 0.3296 0.6790 0.2425; 0.3340 0.5061 0.4761; 0.3322 0.6748 0.7435; 0.6725 0.9951 0.9878; 0.8354 0.4097 0.2505; 0.6666 0.6711 0.2492", "Mg": "0.0020 0.6732 0.2524; 0.6732 0.9989 0.5030; 0.6652 0.5017 0.0034; 0.8393 0.7550 0.4914", "N": "0.0013 0.0023 0.1923; 0.1639 0.2457 0.2124; 0.9833 0.1572 0.4381; 0.1496 0.4213 0.4409; 0.9995 0.0025 0.6931; 0.1453 0.2461 0.6918; 0.0022 0.1667 0.9489; 0.1681 0.4159 0.9662; 0.0093 0.4963 0.1942; 0.1657 0.7708 0.1907; 0.0119 0.6624 0.4561; 0.1483 0.9136 0.4476; 0.0019 0.5137 0.6929; 0.1525 0.7596 0.7058; 0.9825 0.6549 0.9420; 0.1539 0.9280 0.9361; 0.3316 0.0048 0.2250; 0.5017 0.2461 0.2091; 0.3460 0.1765 0.4528; 0.5130 0.4087 0.4555; 0.3313 0.9866 0.6986; 0.5164 0.2363 0.6947; 0.3187 0.1739 0.9505; 0.4869 0.4224 0.9451; 0.3357 0.4862 0.2148; 0.4996 0.7676 0.1901; 0.3296 0.6866 0.4610; 0.5091 0.9061 0.4405; 0.3275 0.5001 0.6858; 0.5024 0.7655 0.6902; 0.3416 0.6584 0.9618; 0.4921 0.9068 0.9403; 0.6661 0.0033 0.1997; 0.8330 0.2335 0.1929; 0.6696 0.1749 0.4431; 0.8380 0.4128 0.4692; 0.6701 0.9950 0.7207; 0.8362 0.2299 0.6905; 0.6827 0.1737 0.9391; 0.8489 0.4059 0.9508; 0.6572 0.4913 0.2094; 0.8336 0.7648 0.1927; 0.6548 0.6590 0.4628; 0.8417 0.9233 0.4377; 0.6723 0.4998 0.6916; 0.8452 0.7624 0.7017; 0.6677 0.6811 0.9530; 0.8533 0.9116 0.9435"}}, "run_times": ["one phase's search with PET-MAD, and its r²SCAN+rVV10 relaxations in our DFT code, 6 runs (96 atoms): 137 to 272 s each on 8 vCPUs (AMD EPYC, AMD EPYC 9755, Intel Xeon).", "one route's r²SCAN+rVV10 relaxations and elastic bands in our DFT code, with starts and steps from PET-MAD (96 atoms): 658 s on 8 vCPUs (AMD EPYC 9755).", "r²SCAN+rVV10 single points in our DFT code, with a search for lower electronic states and Bader charges (96 atoms): 718 s on 8 vCPUs (AMD EPYC 9755).", "the phases, bands and saddle relaxed again in r²SCAN, in our DFT code, with steps from PET-MAD (96 atoms): 567 s on 8 vCPUs (AMD EPYC 9755).", "r²SCAN single points in our DFT code, with a search for lower electronic states (96 atoms): 334 s on 8 vCPUs (AMD EPYC 9755).", "the phases, bands and saddle relaxed again in PBEsol, in our DFT code, with steps from PET-MAD (96 atoms): 420 s on 8 vCPUs (AMD EPYC 9755).", "PBEsol single points in our DFT code, with a search for lower electronic states (96 atoms): 69 s on 8 vCPUs (AMD EPYC 9755).", "the phases, bands and saddle relaxed again in LDA, in our DFT code, with steps from PET-MAD (96 atoms): 721 s on 8 vCPUs (AMD EPYC 9755).", "LDA single points in our DFT code, with a search for lower electronic states (96 atoms): 74 s on 8 vCPUs (AMD EPYC 9755).", "HSE06 single points in our DFT code, with a search for lower electronic states (96 atoms): 38 s on one H100."]}